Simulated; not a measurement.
{"material": "Cu(111) on MgAl₂O₄(001) (spinel structure)", "family": "metal films on oxides and halides", "design": {"metal": "Cu(111)", "substrate": "MgAl2O4(001)"}, "interface": "Cu(111) on MgAl₂O₄(001) (spinel structure)", "metal_structure": "fcc", "model": "A clean film on a clean face, at 0 K. It is strained to a common cell with at least six of its atoms to a layer, and never to a smaller one or a multiple of that, even where the two lattices match, so it usually meets the face at many different sites. The work of adhesion is the work to part them, or twice the metal's surface energy if that is less. The contact angle follows from it by the Young–Dupré equation.", "method": "r²SCAN+rVV10 with PAW at 450 eV, in the DFT code. The learned potential PET-MAD searched for the face's reconstruction and the film's placing, and DFT relaxed the lowest that it found, with the ceramic's lower half held and the film's outer layers rigid. There is no dipole correction. Each material's crystal and surface energy, and an insulator's band edges, were calculated once beforehand, and aren't among this design's timed runs.", "check_against_measurements": {"summary": "The work of adhesion was compared with published wetting, mostly read at second hand (Harding 1970, Ogino 1973, Li 1992, Gladkikh 2015, and others). Nearly all is of liquid drops, whose works were divided by 0.78, the median ratio of the liquids' measured tensions to the calculated surface energies. On 46 pairs, changes were 0.73 J/m² off, against 0.84 for predicting none, but changes of substrate alone were no better than predicting none, and Fe, Co and Ni on silica came out about 1 J/m² too low. So the least change is supported only for a change of metal. A single contact angle, fitted to all pairs, does better, at 0.60. Pairs that reacted in the laboratory were left out, though some are allowed here, such as Ti on MgO. The angle was not scored, and the height and the barrier are unchecked. Three pairs that were found later, on Y₂O₃ and BaTiO₃, were missed by 0.4 to 0.6 J/m², and leave those figures nearly as they are. Only 16 of the listed crystals were compared, so the rest are unchecked, as are films of Sb, Bi and compounds.", "properties": {"work of adhesion": {"bar": "missed, with an error in a change of 0.73 J/m² where at most 0.45 was allowed, and 73% of signs right where 80% were needed", "least_change_taken_as_resolved": "0.8 J/m²"}}, "failed": {"a work of adhesion's change between two substrates": "an error in a change of 0.68 J/m², against a bar of 0.45 and 0.60 for predicting no change"}}, "warnings": ["This face is polar, so half of its outermost plane was moved to the slab's other side. A real one may be compensated otherwise."], "work_of_adhesion_J_per_m2": 0.72, "work_to_part_J_per_m2": 0.72, "work_to_part_before_sides_relax_J_per_m2": 0.82, "work_to_part_by_PET_MAD_J_per_m2": 0.4, "given_back_as_sides_relax_J_per_m2": {"film": 0.04, "ceramic": 0.06}, "contact_angle_degrees": 128, "metal_surface_energy_J_per_m2": 1.85, "ceramic_surface_energy_mean_of_both_faces_J_per_m2": 1.57, "first_layer_above_highest_ceramic_atom_angstrom": 2.41, "first_layer_to_nearest_ceramic_atom": {"Cu–Mg": {"least_angstrom": 2.87, "mean_angstrom": 3.51, "film_atoms": 23, "film_atoms_near_the_least": 6, "near_means_within_angstrom": 0.35}, "Cu–O": {"least_angstrom": 2.27, "mean_angstrom": 2.8, "film_atoms": 23, "film_atoms_near_the_least": 7, "near_means_within_angstrom": 0.35}, "Cu–Al": {"least_angstrom": 2.79, "mean_angstrom": 3.23, "film_atoms": 23, "film_atoms_near_the_least": 13, "near_means_within_angstrom": 0.35}}, "in_the_top_angstrom_of_a_cell_of_the_bare_face": "8 O, 3 Mg and 4 Al", "area_angstrom2": 130.2, "film_principal_strains": [0.0625, -0.0293], "angle_as_laid_between_film_shortest_in_plane_bond_and_face_shortest_repeat_degrees": 8.1, "k_mesh": [2, 2, 1], "electron_barrier_with_HSE06_edges_eV": 3.35, "ceramic_HSE06_gap_on_its_mesh_eV": 7.25, "barrier_range_over_the_middle_atoms_eV": 0.49, "barrier_definition": "The bulk's HSE06 conduction edge, lined up on the electrostatic potential at the slab's middle atoms, less the slab's r²SCAN+rVV10 Fermi level. The range is the span of those atoms' line-ups. That span is between single sites of a thin, relaxed slab, and isn't the mean's error. In 173 test designs the innermost atoms alone moved the mean by at most about 0.25 eV.", "bulk_HSE06_and_r2SCAN_edges_seconds_on_16_CPUs": 7, "structure_relaxed_by_PET_MAD": {"cell_angstrom": [[0.0, 11.412, 0.0], [-11.412, 0.0, 0.0], [0.0, 0.0, 25.886]], "elements": ["Mg", "Mg", "O", "O", "O", "O", "O", "O", "O", "O", "Al", "Al", "Al", "Al", "Al", "Al", "Al", "Al", "O", "O", "O", "O", "O", "O", "O", "O", "Mg", "Mg", "Mg", "Mg", "O", "O", "O", "O", "O", "O", "O", "O", "Al", "Al", "Al", "Al", "Al", "Al", "Al", "Al", "O", "O", "O", "O", "O", "O", "O", "O", "Mg", "Mg", "Mg", "Mg", "O", "O", "O", "O", "O", "O", "O", "O", "Al", "Al", "Al", "Al", "Al", "Al", "Al", "Al", "O", "O", "O", "O", "O", "O", "O", "O", "Mg", "Mg", "Mg", "Mg", "O", "O", "O", "O", "O", "O", "O", "O", "Al", "Al", "Al", "Al", "Al", "Al", "Al", "Al", "O", "O", "O", "O", "O", "O", "O", "O", "Mg", "Mg", "Cu", "Cu", "Cu", "Cu", "Cu", "Cu", "Cu", "Cu", "Cu", "Cu", "Cu", "Cu", "Cu", "Cu", "Cu", "Cu", "Cu", "Cu", "Cu", "Cu", "Cu", "Cu", "Cu", "Cu", "Cu", "Cu", "Cu", "Cu", "Cu", "Cu", "Cu", "Cu", "Cu", "Cu", "Cu", "Cu", "Cu", "Cu", "Cu", "Cu", "Cu", "Cu", "Cu", "Cu", "Cu", "Cu", "Cu", "Cu", "Cu", "Cu", "Cu", "Cu", "Cu", "Cu", "Cu", "Cu", "Cu", "Cu", "Cu", "Cu", "Cu", "Cu", "Cu", "Cu", "Cu", "Cu", "Cu", "Cu", "Cu", "Cu", "Cu", "Cu", "Cu", "Cu", "Cu", "Cu", "Cu", "Cu", "Cu", "Cu", "Cu", "Cu", "Cu", "Cu", "Cu", "Cu", "Cu", "Cu", "Cu", "Cu", "Cu", "Cu"], "positions_angstrom": [[-7.124, 7.127, 5.718], [-1.418, 1.421, 5.718], [-0.004, 11.315, 5.502], [-5.71, 5.609, 5.502], [-11.408, 5.427, 5.536], [-5.702, 11.133, 5.536], [-0.007, 8.838, 5.535], [-5.713, 3.132, 5.535], [-11.412, 2.95, 5.5], [-5.706, 8.656, 5.5], [-7.097, 4.261, 5.802], [-1.391, 9.968, 5.802], [-1.378, 4.291, 5.783], [-7.084, 9.997, 5.783], [-10.022, 4.299, 5.802], [-4.316, 10.005, 5.802], [-4.329, 4.267, 5.784], [-10.035, 9.973, 5.784], [-8.476, 5.534, 5.738], [-2.77, 11.24, 5.738], [-2.94, 5.535, 5.719], [-8.646, 11.241, 5.719], [-8.646, 3.025, 5.738], [-2.94, 8.731, 5.738], [-2.769, 3.024, 5.719], [-8.475, 8.73, 5.719], [-0.001, 7.133, 6.464], [-5.707, 1.427, 6.464], [-9.993, 1.432, 5.716], [-4.287, 7.138, 5.716], [-9.812, 4.295, 7.634], [-4.106, 10.001, 7.634], [-4.114, 4.265, 7.608], [-9.82, 9.971, 7.608], [-7.307, 4.264, 7.634], [-1.601, 9.97, 7.634], [-1.593, 4.294, 7.608], [-7.299, 10.0, 7.608], [-8.536, 2.854, 7.757], [-2.83, 8.56, 7.757], [-2.88, 2.859, 7.715], [-8.586, 8.565, 7.715], [-2.826, 5.7, 7.714], [-8.533, 11.407, 7.714], [-8.584, 5.705, 7.757], [-2.878, 11.411, 7.757], [-1.541, 7.128, 7.762], [-7.247, 1.422, 7.762], [-7.348, 7.136, 7.731], [-1.642, 1.43, 7.731], [-4.065, 7.128, 7.731], [-9.771, 1.422, 7.731], [-9.873, 7.137, 7.762], [-4.167, 1.431, 7.762], [0.0, 9.986, 8.686], [-5.706, 4.28, 8.686], [0.0, 4.28, 8.686], [-5.706, 9.986, 8.686], [-2.848, 8.345, 9.652], [-8.556, 2.642, 9.647], [-8.557, 8.442, 9.608], [-2.859, 2.737, 9.6], [-2.853, 5.823, 9.608], [-8.551, 0.117, 9.6], [-8.563, 5.921, 9.652], [-2.855, 0.213, 9.646], [-9.986, 1.409, 9.602], [-4.281, 7.111, 9.608], [-9.994, 7.153, 9.657], [-4.288, 1.449, 9.646], [-1.417, 7.113, 9.657], [-7.124, 1.405, 9.647], [-1.424, 1.446, 9.6], [-7.129, 7.155, 9.607], [-0.023, 2.686, 9.755], [-5.723, 8.388, 9.773], [-11.384, 8.406, 9.806], [-5.688, 2.695, 9.788], [-0.03, 5.857, 9.809], [-5.723, 0.158, 9.787], [-11.388, 0.17, 9.753], [-5.688, 5.877, 9.776], [-8.559, 5.719, 11.689], [-2.845, 11.432, 11.683], [-2.871, 4.272, 10.843], [-8.536, 9.992, 10.844], [-1.268, 7.212, 11.632], [-6.976, 1.489, 11.62], [-1.265, 1.36, 11.596], [-6.972, 7.066, 11.647], [-10.141, 1.497, 11.595], [-4.434, 7.203, 11.642], [-10.138, 7.056, 11.628], [-4.433, 1.364, 11.621], [-0.052, 5.683, 11.665], [-5.722, 11.39, 11.637], [-11.362, 11.413, 11.604], [-5.681, 5.693, 11.633], [-11.356, 8.588, 11.661], [-5.683, 2.874, 11.637], [-0.045, 2.853, 11.605], [-5.722, 8.575, 11.628], [-10.135, 4.256, 11.879], [-4.362, 9.986, 11.834], [-10.197, 10.021, 11.865], [-4.539, 4.281, 11.858], [-1.277, 10.015, 11.875], [-7.045, 4.281, 11.841], [-1.214, 4.245, 11.879], [-6.866, 9.982, 11.863], [-2.847, 8.553, 11.687], [-8.56, 2.834, 11.688], [-13.913, 12.395, 14.355], [-15.402, 14.37, 14.276], [-17.91, 13.84, 14.356], [-20.405, 13.358, 14.374], [-11.454, 12.865, 14.292], [-14.389, 16.878, 14.338], [-16.834, 16.365, 14.312], [-19.273, 15.879, 14.238], [-21.747, 15.44, 14.122], [-12.859, 14.946, 14.148], [-15.904, 18.837, 14.2], [-18.37, 18.349, 14.18], [-20.854, 17.866, 14.332], [-11.91, 17.384, 14.39], [-15.006, 21.313, 14.234], [-17.472, 20.821, 14.296], [-19.921, 20.278, 14.331], [-22.391, 19.781, 14.4], [-13.438, 19.312, 14.354], [-16.387, 11.937, 14.338], [-18.88, 11.426, 14.273], [-21.407, 22.244, 14.18], [-12.513, 21.748, 14.136], [-12.474, 11.832, 16.287], [-13.894, 13.895, 16.265], [-16.406, 13.376, 16.324], [-18.93, 12.837, 16.336], [-21.426, 12.314, 16.3], [-12.966, 16.306, 16.312], [-15.436, 15.828, 16.317], [-17.91, 15.342, 16.317], [-20.375, 14.87, 16.274], [-11.422, 14.381, 16.221], [-14.47, 18.31, 16.326], [-16.93, 17.829, 16.272], [-19.394, 17.327, 16.271], [-21.886, 16.801, 16.308], [-13.466, 20.814, 16.275], [-15.956, 20.284, 16.274], [-18.433, 19.783, 16.298], [-20.909, 19.306, 16.35], [-11.992, 18.806, 16.375], [-14.954, 11.352, 16.311], [-17.431, 22.282, 16.304], [-19.915, 21.79, 16.271], [-22.402, 21.31, 16.283], [-11.007, 11.33, 18.33], [-12.496, 13.315, 18.33], [-14.976, 12.819, 18.33], [-17.457, 12.323, 18.33], [-19.938, 11.826, 18.33], [-11.503, 15.796, 18.33], [-13.984, 15.3, 18.33], [-16.465, 14.804, 18.33], [-18.946, 14.307, 18.33], [-21.427, 13.811, 18.33], [-12.992, 17.781, 18.33], [-15.473, 17.284, 18.33], [-17.954, 16.788, 18.33], [-20.434, 16.292, 18.33], [-11.999, 20.262, 18.33], [-14.48, 19.765, 18.33], [-16.961, 19.269, 18.33], [-19.442, 18.773, 18.33], [-21.923, 18.277, 18.33], [-13.488, 22.246, 18.33], [-15.969, 21.75, 18.33], [-18.45, 21.254, 18.33], [-20.931, 20.758, 18.33], [-13.653, 12.323, 20.386], [-15.142, 14.307, 20.386], [-17.623, 13.811, 20.386], [-20.104, 13.315, 20.386], [-11.172, 12.819, 20.386], [-14.15, 16.788, 20.386], [-16.63, 16.292, 20.386], [-19.111, 15.796, 20.386], [-21.592, 15.3, 20.386], [-12.661, 14.804, 20.386], [-15.638, 18.773, 20.386], [-18.119, 18.277, 20.386], [-20.6, 17.781, 20.386], [-11.669, 17.284, 20.386], [-14.646, 21.254, 20.386], [-17.127, 20.758, 20.386], [-19.608, 20.262, 20.386], [-22.088, 19.765, 20.386], [-13.157, 19.269, 20.386], [-16.134, 11.826, 20.386], [-18.615, 11.33, 20.386], [-21.096, 22.246, 20.386], [-12.165, 21.75, 20.386]]}, "structure_relaxed_by_DFT": {"cell_angstrom": [[0.0, 11.412, 0.0], [-11.412, 0.0, 0.0], [0.0, 0.0, 25.886]], "elements": ["Mg", "Mg", "O", "O", "O", "O", "O", "O", "O", "O", "Al", "Al", "Al", "Al", "Al", "Al", "Al", "Al", "O", "O", "O", "O", "O", "O", "O", "O", "Mg", "Mg", "Mg", "Mg", "O", "O", "O", "O", "O", "O", "O", "O", "Al", "Al", "Al", "Al", "Al", "Al", "Al", "Al", "O", "O", "O", "O", "O", "O", "O", "O", "Mg", "Mg", "Mg", "Mg", "O", "O", "O", "O", "O", "O", "O", "O", "Al", "Al", "Al", "Al", "Al", "Al", "Al", "Al", "O", "O", "O", "O", "O", "O", "O", "O", "Mg", "Mg", "Mg", "Mg", "O", "O", "O", "O", "O", "O", "O", "O", "Al", "Al", "Al", "Al", "Al", "Al", "Al", "Al", "O", "O", "O", "O", "O", "O", "O", "O", "Mg", "Mg", "Cu", "Cu", "Cu", "Cu", "Cu", "Cu", "Cu", "Cu", "Cu", "Cu", "Cu", "Cu", "Cu", "Cu", "Cu", "Cu", "Cu", "Cu", "Cu", "Cu", "Cu", "Cu", "Cu", "Cu", "Cu", "Cu", "Cu", "Cu", "Cu", "Cu", "Cu", "Cu", "Cu", "Cu", "Cu", "Cu", "Cu", "Cu", "Cu", "Cu", "Cu", "Cu", "Cu", "Cu", "Cu", "Cu", "Cu", "Cu", "Cu", "Cu", "Cu", "Cu", "Cu", "Cu", "Cu", "Cu", "Cu", "Cu", "Cu", "Cu", "Cu", "Cu", "Cu", "Cu", "Cu", "Cu", "Cu", "Cu", "Cu", "Cu", "Cu", "Cu", "Cu", "Cu", "Cu", "Cu", "Cu", "Cu", "Cu", "Cu", "Cu", "Cu", "Cu", "Cu", "Cu", "Cu", "Cu", "Cu", "Cu", "Cu", "Cu", "Cu"], "positions_angstrom": [[-7.124, 7.127, 5.718], [-1.418, 1.421, 5.718], [-0.004, 11.315, 5.502], [-5.71, 5.609, 5.502], [-11.408, 5.427, 5.536], [-5.702, 11.133, 5.536], [-0.007, 8.838, 5.535], [-5.713, 3.132, 5.535], [-11.412, 2.95, 5.5], [-5.706, 8.656, 5.5], [-7.097, 4.261, 5.802], [-1.391, 9.968, 5.802], [-1.378, 4.291, 5.783], [-7.084, 9.997, 5.783], [-10.022, 4.299, 5.802], [-4.316, 10.005, 5.802], [-4.329, 4.267, 5.784], [-10.035, 9.973, 5.784], [-8.476, 5.534, 5.738], [-2.77, 11.24, 5.738], [-2.94, 5.535, 5.719], [-8.646, 11.241, 5.719], [-8.646, 3.025, 5.738], [-2.94, 8.731, 5.738], [-2.769, 3.024, 5.719], [-8.475, 8.73, 5.719], [-0.001, 7.133, 6.464], [-5.707, 1.427, 6.464], [-9.993, 1.432, 5.716], [-4.287, 7.138, 5.716], [-9.812, 4.295, 7.634], [-4.106, 10.001, 7.634], [-4.114, 4.265, 7.608], [-9.82, 9.971, 7.608], [-7.307, 4.264, 7.634], [-1.601, 9.97, 7.634], [-1.593, 4.294, 7.608], [-7.299, 10.0, 7.608], [-8.536, 2.854, 7.757], [-2.83, 8.56, 7.757], [-2.88, 2.859, 7.715], [-8.586, 8.565, 7.715], [-2.826, 5.7, 7.714], [-8.533, 11.407, 7.714], [-8.584, 5.705, 7.757], [-2.878, 11.411, 7.757], [-1.541, 7.128, 7.762], [-7.247, 1.422, 7.762], [-7.348, 7.136, 7.731], [-1.642, 1.43, 7.731], [-4.065, 7.128, 7.731], [-9.771, 1.422, 7.731], [-9.873, 7.137, 7.762], [-4.167, 1.431, 7.762], [0.0, 9.986, 8.686], [-5.706, 4.28, 8.686], [0.0, 4.28, 8.686], [-5.706, 9.986, 8.686], [-2.848, 8.346, 9.642], [-8.558, 2.642, 9.638], [-8.561, 8.442, 9.602], [-2.86, 2.737, 9.597], [-2.852, 5.822, 9.602], [-8.554, 0.116, 9.597], [-8.566, 5.919, 9.642], [-2.856, 0.212, 9.638], [-9.99, 1.408, 9.607], [-4.283, 7.111, 9.61], [-9.996, 7.152, 9.658], [-4.29, 1.448, 9.65], [-1.418, 7.112, 9.658], [-7.124, 1.405, 9.65], [-1.423, 1.444, 9.606], [-7.13, 7.153, 9.61], [-0.022, 2.686, 9.744], [-5.722, 8.386, 9.75], [-11.389, 8.403, 9.79], [-5.69, 2.693, 9.775], [-0.026, 5.858, 9.794], [-5.723, 0.159, 9.773], [-11.392, 0.168, 9.744], [-5.691, 5.877, 9.752], [-8.56, 5.715, 11.671], [-2.85, 11.425, 11.668], [-2.87, 4.273, 10.848], [-8.545, 9.991, 10.847], [-1.272, 7.212, 11.614], [-6.978, 1.491, 11.601], [-1.268, 1.356, 11.579], [-6.973, 7.065, 11.605], [-10.145, 1.498, 11.58], [-4.439, 7.201, 11.604], [-10.143, 7.052, 11.615], [-4.437, 1.358, 11.602], [-0.049, 5.679, 11.645], [-5.725, 11.384, 11.618], [-11.368, 11.406, 11.594], [-5.688, 5.688, 11.601], [-11.367, 8.587, 11.64], [-5.689, 2.876, 11.621], [-0.045, 2.856, 11.593], [-5.724, 8.575, 11.598], [-10.128, 4.256, 11.867], [-4.366, 9.981, 11.818], [-10.214, 10.011, 11.841], [-4.551, 4.284, 11.829], [-1.287, 10.01, 11.864], [-7.049, 4.284, 11.824], [-1.202, 4.249, 11.854], [-6.862, 9.976, 11.827], [-2.854, 8.552, 11.673], [-8.563, 2.836, 11.671], [-13.889, 12.389, 14.342], [-15.381, 14.358, 14.295], [-17.889, 13.83, 14.357], [-20.386, 13.347, 14.363], [-11.432, 12.855, 14.29], [-14.375, 16.864, 14.33], [-16.821, 16.347, 14.306], [-19.261, 15.872, 14.234], [-21.738, 15.43, 14.116], [-12.848, 14.926, 14.174], [-15.887, 18.828, 14.217], [-18.345, 18.336, 14.202], [-20.832, 17.857, 14.323], [-11.894, 17.375, 14.385], [-14.966, 21.306, 14.246], [-17.429, 20.82, 14.295], [-19.883, 20.279, 14.325], [-22.36, 19.776, 14.389], [-13.409, 19.303, 14.338], [-16.364, 11.926, 14.332], [-18.857, 11.409, 14.292], [-21.375, 22.248, 14.205], [-12.478, 21.75, 14.134], [-12.467, 11.828, 16.277], [-13.897, 13.882, 16.266], [-16.411, 13.367, 16.319], [-18.931, 12.838, 16.328], [-21.417, 12.312, 16.293], [-12.96, 16.307, 16.302], [-15.428, 15.824, 16.305], [-17.904, 15.338, 16.304], [-20.371, 14.865, 16.259], [-11.417, 14.374, 16.219], [-14.461, 18.306, 16.306], [-16.927, 17.816, 16.272], [-19.396, 17.319, 16.269], [-21.882, 16.801, 16.298], [-13.466, 20.807, 16.265], [-15.946, 20.285, 16.276], [-18.42, 19.785, 16.287], [-20.896, 19.304, 16.332], [-11.98, 18.807, 16.357], [-14.947, 11.354, 16.3], [-17.426, 22.279, 16.295], [-19.915, 21.78, 16.271], [-22.405, 21.297, 16.276], [-11.023, 11.338, 18.306], [-12.512, 13.322, 18.306], [-14.993, 12.826, 18.306], [-17.474, 12.33, 18.306], [-19.955, 11.834, 18.306], [-11.52, 15.803, 18.306], [-14.0, 15.307, 18.306], [-16.481, 14.811, 18.306], [-18.962, 14.314, 18.306], [-21.443, 13.818, 18.306], [-13.008, 17.788, 18.306], [-15.489, 17.292, 18.306], [-17.97, 16.795, 18.306], [-20.451, 16.299, 18.306], [-12.016, 20.269, 18.306], [-14.497, 19.772, 18.306], [-16.978, 19.276, 18.306], [-19.458, 18.78, 18.306], [-21.939, 18.284, 18.306], [-13.504, 22.253, 18.306], [-15.985, 21.757, 18.306], [-18.466, 21.261, 18.306], [-20.947, 20.765, 18.306], [-13.67, 12.33, 20.362], [-15.158, 14.314, 20.362], [-17.639, 13.818, 20.362], [-20.12, 13.322, 20.362], [-11.189, 12.826, 20.362], [-14.166, 16.795, 20.362], [-16.647, 16.299, 20.362], [-19.128, 15.803, 20.362], [-21.609, 15.307, 20.362], [-12.677, 14.811, 20.362], [-15.654, 18.78, 20.362], [-18.135, 18.284, 20.362], [-20.616, 17.788, 20.362], [-11.685, 17.292, 20.362], [-14.662, 21.261, 20.362], [-17.143, 20.765, 20.362], [-19.624, 20.269, 20.362], [-22.105, 19.772, 20.362], [-13.174, 19.276, 20.362], [-16.151, 11.834, 20.362], [-18.632, 11.338, 20.362], [-21.112, 22.253, 20.362], [-12.181, 21.757, 20.362]]}, "run_times": ["search of a film's placings with PET-MAD (204 atoms): 91 s on 16 vCPUs (AMD EPYC).", "r²SCAN+rVV10 relaxation of a slab, 5 runs (92 to 204 atoms): 63 to 336 s each on 16 vCPUs (AMD EPYC, Intel Xeon).", "r²SCAN+rVV10 levels of a slab (204 atoms): 131 s on 16 vCPUs (AMD EPYC)."]}